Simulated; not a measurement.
{"formula": "Sr2Mg15In2", "space_group": "R-3m", "property": "electric field gradients and quadrupole couplings", "method": {"name": "r²SCAN", "program": "dft", "known_error": "In our tests on 74 crystals, 83 quadrupole couplings of various elements lay typically 10% from the measured ones, and within 25% four times in five, though small ones can be far off."}, "notes": ["The gradients are for atoms at rest. Vzz is the tensor's principal value of largest size. A coupling is the size of eQVzz/h, for the isotope's tabulated quadrupole moment Q (Stone, IAEA, INDC(NDS)-0833, 2021). A site's number counts its element's sites in the structure's order.", "Spin–orbit coupling is left out, which can move the gradients at and beside In. In our tests it moved some heavy elements' by next to nothing, and Bi's in Bi₂Se₃ by over half."], "caution": "Some of these results are doubtful; see the notes after them.", "structure": {"cell": {"a": 10.447, "c": 15.327}, "sites": [["Sr", "6c", 0, 0, 0.3328], ["Mg", "9d", 0.5, 0, 0.5], ["Mg", "18f", 0.2982, 0, 0], ["Mg", "18h", 0.1654, 0.8346, 0.4885], ["In", "6c", 0, 0, 0.0989]], "relaxed_in": "r²SCAN", "starting_structure": "a calculated one from the Alexandria database"}, "values": {"sites": {"Sr": {"Vzz_1e21_V_per_m2": 0.7, "asymmetry": 0.0, "isotope": "87Sr", "quadrupole_coupling_size_MHz": 5.15, "highest_NQR_line_MHz": 0.858}, "Mg1": {"Vzz_1e21_V_per_m2": 0.64, "asymmetry": 0.53, "isotope": "25Mg", "quadrupole_coupling_size_MHz": 3.08, "highest_NQR_line_MHz": 0.881}, "Mg2": {"Vzz_1e21_V_per_m2": 1.14, "asymmetry": 0.41, "isotope": "25Mg", "quadrupole_coupling_size_MHz": 5.47, "highest_NQR_line_MHz": 1.59}, "Mg3": {"Vzz_1e21_V_per_m2": -0.79, "asymmetry": 0.89, "isotope": "25Mg", "quadrupole_coupling_size_MHz": 3.78, "highest_NQR_line_MHz": 1.02}, "In": {"Vzz_1e21_V_per_m2": -2.63, "asymmetry": 0.0, "Vzz_axis": "along c (towards a neighbouring In)", "isotope": "115In", "quadrupole_coupling_size_MHz": 49.2, "highest_NQR_line_MHz": 8.19}}}, "ground_state": {"method": "r²SCAN", "program": "dft", "energy_above_hull_meV_per_atom": 30, "magnetic_order": "none"}, "notes_on_the_results": {"notes": ["By Löwdin's projections, In's p orbital along the axis of Vzz holds 1.00 electrons, and the two across it 1.18 each on average. These counts move charge from anions to cations, so they compare only between sites with like neighbours, and to about 0.03 electron. In our tests an imbalance of under 0.2 electron followed the gradient poorly.", "At Sr, Mg1, Mg2 and Mg3, a coarser mesh of k-points may change the gradient by up to a quarter, or by 0.04 × 10²¹ V/m² where it is small.", "Where the asymmetry is near 1, Vzz's sign and axis say little."]}, "run_times": {"this_property": ["r²SCAN single point with electric field gradients, 2 runs (19 atoms): 27 s (200 k-points) and 45 s (500 k-points) on 16 vCPUs (Intel Xeon).", "r²SCAN single point (19 atoms, 200 k-points): 14 s on 16 vCPUs (AMD EPYC).", "Together these used 23 vCPU-minutes."]}}